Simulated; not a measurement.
{"material": "ZnO, as a (0001) film at 0% biaxial strain", "wanted": "its permittivity, stiffness and piezoelectric constants", "series": ["Wurtzites, in a cell of 48 formula units, as a film at 0% strain: the host changes", "ZnO, in a cell of 48 formula units, as a film: the strain changes"], "method": "Plane-wave PAW DFT in our DFT code, at 0 K, in a neutral periodic cell of 48 formula units, Zn48O48, with a smooth cutoff centred at 570 eV (510 in HSE06). Structures were searched with the learned potential PET-MAD, and relaxed on the forces of r²SCAN+rVV10. The film is a bulk cell with no surfaces, whose plane is held at this strain from the same composition's stress-free wurtzite phase (positive is tensile). Its height is free. Values in r²SCAN, PBEsol and LDA are each relaxed again in that functional, on its own lattice. Gaps are between the last filled and the first empty level on four k-points that include Γ, after a search for lower electronic states, and HSE06's are on the r²SCAN+rVV10 structures. Optical permittivities and Born charges are by perturbation theory, on k-points that our DFT code refines. The ions' harmonic response, the stiffness and the Berry phases are by finite differences on a shifted 2×2×2 k-mesh.", "definitions": "Permittivities are relative and at fixed strain, stiffnesses are at fixed field, and piezoelectric constants are the proper ones. All are those of one domain, with no part from moving walls, hopping defects or a change of phase. Axis 3 is c, from a cation to the anion that it bonds along c, and the tensors are averaged about it. d33f = e33/C33 and e31f = e31 − e33·C13/C33 are a clamped film's, kt² = e33²/(e33² + ε₀·ε33·C33), and the sound speed is the longitudinal one at open circuit. Stiffnesses are the slopes of the stress in the strained state, and C13 is that of σ3. The effective polar frequency is that at which one vibration with all the Born charges' strength would give the ions' part of the permittivity. The shifts are means along axis 3, for a field or a strain along it, and linearity is tested only there. Coordinations are Hoppe's effective ones.", "known_errors": ["Mean errors of r²SCAN+rVV10 against measurements at room temperature, with marks that were set beforehand: undoped wurtzites' stiffness, 5% on 15 values (mark 10%); undoped wurtzites' piezoelectric constants, 17% on 6 values (mark 20%); undoped wurtzites' static permittivity, 8% on 5 values (mark 15%); d33 in wurtzite alloys other than AlScN, 57% on 4 values (mark 30%), which misses; their gain in d33, 37% on 6 changes with doping (mark 50%); wurtzites' optical permittivity, 12% on 11 values (mark 10%) and 37% on 5 changes with doping (mark 50%), which misses.", "For ZnO and its alloys alone, the sizes were off by these amounts: static permittivity +12 to +18% (2 values); constants e +9 to +43% (3 values); constants d +71 to +122% (2 values); stiffness −19 to +14% (5 values); optical permittivity +13 to +20% (7 values).", "Most alloys' measured values are films' or resonators', and laboratories differ by up to about half, so that error may not all be the method's. Strained films, GaN's piezoelectric constants and hosts other than AlN, GaN and ZnO weren't checked against measurements.", "Against denser k-meshes, in three alloys, the semilocal permittivities, stiffnesses and e33 moved by 0.2% at most, and the shears' e by under 2%.", "In 8 polar cells VASP, along our DFT code's patterns of shifts, differed on average by 12.6% in the ions' part of ε33, 1.2% in e33 and 0.3% in C33.", "In 12 nitride alloys, the standard deviation between two or three quasi-random arrangements was 0 to 8% in e33, 1 to 12% in d33f and 0 to 5% in ε33."], "phases": {"wurtzite": {"static_permittivity_33": {"r²SCAN+rVV10": 9.52, "r²SCAN": 9.65, "PBEsol": 10.87, "LDA": 10.11}, "static_permittivity_11": {"r²SCAN+rVV10": 8.72, "r²SCAN": 8.81, "PBEsol": 10.02, "LDA": 9.37}, "optical_permittivity_33": {"r²SCAN+rVV10": 4.45, "r²SCAN": 4.4, "PBEsol": 5.32, "LDA": 5.11}, "optical_permittivity_11": {"r²SCAN+rVV10": 4.39, "r²SCAN": 4.34, "PBEsol": 5.27, "LDA": 5.05}, "e33_C_per_m2": {"r²SCAN+rVV10": 1.33, "r²SCAN": 1.26, "PBEsol": 1.24, "LDA": 1.32}, "e31_C_per_m2": {"r²SCAN+rVV10": -0.67, "r²SCAN": -0.64, "PBEsol": -0.65, "LDA": -0.69}, "e15_C_per_m2": {"r²SCAN+rVV10": -0.53, "r²SCAN": -0.5, "PBEsol": -0.5, "LDA": -0.53}, "d33f_pm_per_V": {"r²SCAN+rVV10": 5.95, "r²SCAN": 5.7, "PBEsol": 5.74, "LDA": 5.52}, "e31f_C_per_m2": {"r²SCAN+rVV10": -1.38, "r²SCAN": -1.28, "PBEsol": -1.28, "LDA": -1.37}, "thickness_coupling_kt2_percent": {"r²SCAN+rVV10": 8.6, "r²SCAN": 7.8, "PBEsol": 6.9, "LDA": 7.5}, "C33_GPa": {"r²SCAN+rVV10": 223, "r²SCAN": 221, "PBEsol": 217, "LDA": 239}, "C11_GPa": {"r²SCAN+rVV10": 211, "r²SCAN": 210, "PBEsol": 203, "LDA": 221}, "C12_GPa": {"r²SCAN+rVV10": 134, "r²SCAN": 129, "PBEsol": 124, "LDA": 139}, "C13_GPa": {"r²SCAN+rVV10": 119, "r²SCAN": 113, "PBEsol": 110, "LDA": 124}, "C44_GPa": {"r²SCAN+rVV10": 36, "r²SCAN": 38, "PBEsol": 36, "LDA": 38}, "sound_speed_along_c_km_per_s": {"r²SCAN+rVV10": 6.5, "r²SCAN": 6.48, "PBEsol": 6.37, "LDA": 6.58}, "gap_eV": {"r²SCAN+rVV10": 1.21, "r²SCAN": 1.26, "PBEsol": 0.72, "LDA": 0.81, "HSE06": 2.57}, "lattice_constants_A": {"r²SCAN+rVV10": [3.225, 5.197], "r²SCAN": [3.236, 5.213], "PBEsol": [3.229, 5.214], "LDA": [3.188, 5.153]}, "what_explains_them_in_r²SCAN+rVV10": {"c_over_a": 1.611, "mean_u": 0.3795, "least_and_most_buckling_of_a_column_A": [0.63, 0.63], "volume_per_cation_site_A3": 23.41, "density_g_per_cm3": 5.772, "by_element": {"Zn": {"coordination": 4.0, "bond_A": 1.967, "bader_charge_e": 1.29, "born_charge_11_33_e": [2.09, 2.14], "shift_against_O_pm_per_MV_per_cm": 0.31, "shift_against_O_pm_per_percent_of_strain": 1.38}, "O": {"coordination": 4.0, "bond_A": 1.967, "bader_charge_e": -1.29, "born_charge_11_33_e": [-2.09, -2.14]}}, "mean_stress_in_the_plane_GPa": 0.0, "effective_polar_frequency_11_33_per_cm": [405, 384], "ions'_part_of_the_permittivity_33": {"linear": 5.07, "between fields of ±1 MV/cm": 5.08}, "with_the_ions_clamped": {"e33_C_per_m2": -0.69, "C33_GPa": 313}, "ions'_part_of_e33_C_per_m2": {"linear": 2.01, "between strains of ±0.5%": 2.01}}}}, "changes": {"from": "ZnO, stress-free", "the wurtzite phase's static permittivity along c": {"r²SCAN+rVV10": 0.0, "r²SCAN": 0.0, "PBEsol": 0.01, "LDA": 0.0, "methods_agree_on_the_sign": "too close to tell"}, "the wurtzite phase's e33, in C/m²": {"r²SCAN+rVV10": 0.0, "r²SCAN": 0.0, "PBEsol": -0.01, "LDA": 0.0, "methods_agree_on_the_sign": "too close to tell"}, "the wurtzite phase's d33 with its plane clamped, in pm/V": {"r²SCAN+rVV10": 0.0, "r²SCAN": -0.01, "PBEsol": -0.01, "LDA": 0.01, "methods_agree_on_the_sign": "too close to tell"}, "the wurtzite phase's thickness coupling kt², in %": {"r²SCAN+rVV10": 0.0, "r²SCAN": 0.0, "PBEsol": 0.0, "LDA": 0.0, "methods_agree_on_the_sign": "too close to tell"}, "the wurtzite phase's C33, in GPa": {"r²SCAN+rVV10": 0, "r²SCAN": 0, "PBEsol": 0, "LDA": 0, "methods_agree_on_the_sign": "too close to tell"}}, "r²SCAN+rVV10_structure_of_the_wurtzite_phase": {"cell_A": [[9.676, 0.0, 0.0], [0.0, 11.173, 0.0], [0.0, 0.0, 10.394]], "fractional_positions": {"Zn": "0.0000 0.0000 0.0000; 0.1667 0.2500 0.0000; 0.0000 0.1667 0.2500; 0.1667 0.4167 0.2500; 0.0000 0.0000 0.5000; 0.1667 0.2500 0.5000; 0.0000 0.1667 0.7500; 0.1667 0.4167 0.7500; 0.0000 0.5000 0.0000; 0.1667 0.7500 0.0000; 0.0000 0.6667 0.2500; 0.1667 0.9167 0.2500; 0.0000 0.5000 0.5000; 0.1667 0.7500 0.5000; 0.0000 0.6667 0.7500; 0.1667 0.9167 0.7500; 0.3333 0.0000 0.0000; 0.5000 0.2500 0.0000; 0.3333 0.1667 0.2500; 0.5000 0.4167 0.2500; 0.3333 0.0000 0.5000; 0.5000 0.2500 0.5000; 0.3333 0.1667 0.7500; 0.5000 0.4167 0.7500; 0.3333 0.5000 0.0000; 0.5000 0.7500 0.0000; 0.3333 0.6667 0.2500; 0.5000 0.9167 0.2500; 0.3333 0.5000 0.5000; 0.5000 0.7500 0.5000; 0.3333 0.6667 0.7500; 0.5000 0.9167 0.7500; 0.6667 0.0000 0.0000; 0.8333 0.2500 0.0000; 0.6667 0.1667 0.2500; 0.8333 0.4167 0.2500; 0.6667 0.0000 0.5000; 0.8333 0.2500 0.5000; 0.6667 0.1667 0.7500; 0.8333 0.4167 0.7500; 0.6667 0.5000 0.0000; 0.8333 0.7500 0.0000; 0.6667 0.6667 0.2500; 0.8333 0.9167 0.2500; 0.6667 0.5000 0.5000; 0.8333 0.7500 0.5000; 0.6667 0.6667 0.7500; 0.8333 0.9167 0.7500", "O": "0.0000 0.0000 0.1898; 0.1667 0.2500 0.1898; 0.0000 0.1667 0.4398; 0.1667 0.4167 0.4398; 0.0000 0.0000 0.6898; 0.1667 0.2500 0.6898; 0.0000 0.1667 0.9398; 0.1667 0.4167 0.9398; 0.0000 0.5000 0.1898; 0.1667 0.7500 0.1898; 0.0000 0.6667 0.4398; 0.1667 0.9167 0.4398; 0.0000 0.5000 0.6898; 0.1667 0.7500 0.6898; 0.0000 0.6667 0.9398; 0.1667 0.9167 0.9398; 0.3333 0.0000 0.1898; 0.5000 0.2500 0.1898; 0.3333 0.1667 0.4398; 0.5000 0.4167 0.4398; 0.3333 0.0000 0.6898; 0.5000 0.2500 0.6898; 0.3333 0.1667 0.9398; 0.5000 0.4167 0.9398; 0.3333 0.5000 0.1898; 0.5000 0.7500 0.1898; 0.3333 0.6667 0.4398; 0.5000 0.9167 0.4398; 0.3333 0.5000 0.6898; 0.5000 0.7500 0.6898; 0.3333 0.6667 0.9398; 0.5000 0.9167 0.9398; 0.6667 0.0000 0.1898; 0.8333 0.2500 0.1898; 0.6667 0.1667 0.4398; 0.8333 0.4167 0.4398; 0.6667 0.0000 0.6898; 0.8333 0.2500 0.6898; 0.6667 0.1667 0.9398; 0.8333 0.4167 0.9398; 0.6667 0.5000 0.1898; 0.8333 0.7500 0.1898; 0.6667 0.6667 0.4398; 0.8333 0.9167 0.4398; 0.6667 0.5000 0.6898; 0.8333 0.7500 0.6898; 0.6667 0.6667 0.9398; 0.8333 0.9167 0.9398"}}, "run_times": ["one phase's search with PET-MAD, and its r²SCAN+rVV10 relaxations in our DFT code (96 atoms): 60 s on 4 vCPUs (AMD EPYC).", "one phase's r²SCAN+rVV10 relaxations in our DFT code as a clamped film, with starts and steps from PET-MAD (96 atoms): 63 s on 4 vCPUs (AMD EPYC).", "r²SCAN+rVV10 relaxations and responses to fields and strains, for 1 phase, in our DFT code (96 atoms): 86 s on one H200.", "the phases relaxed again in r²SCAN, in our DFT code, with steps from PET-MAD (96 atoms): 71 s on 4 vCPUs (AMD EPYC).", "r²SCAN relaxations and responses to fields and strains, for 1 phase, in our DFT code (96 atoms): 61 s on one H200.", "the phases relaxed again in PBEsol, in our DFT code, with steps from PET-MAD (96 atoms): 68 s on 4 vCPUs (AMD EPYC).", "PBEsol relaxations and responses to fields and strains, for 1 phase, in our DFT code (96 atoms): 60 s on one H100.", "the phases relaxed again in LDA, in our DFT code, with steps from PET-MAD (96 atoms): 66 s on 4 vCPUs (AMD EPYC).", "LDA relaxations and responses to fields and strains, for 1 phase, in our DFT code (96 atoms): 53 s on one H200.", "HSE06 single points in our DFT code, with a search for lower electronic states (96 atoms): 15 s on one H200."]}